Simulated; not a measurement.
{"formula": "SrAg2Al2", "space_group": "P4/nmm", "property": "electric field gradients and quadrupole couplings", "method": {"name": "r²SCAN", "program": "dft", "known_error": "In our tests on 74 crystals, 83 quadrupole couplings of various elements lay typically 10% from the measured ones, and within 25% four times in five, though small ones can be far off."}, "notes": ["The gradients are for atoms at rest. Vzz is the tensor's principal value of largest size. A coupling is the size of eQVzz/h, for the isotope's tabulated quadrupole moment Q (Stone, IAEA, INDC(NDS)-0833, 2021). A site's number counts its element's sites in the structure's order."], "caution": "Some of these results are doubtful; see the notes after them.", "structure": {"origin_choice": 2, "cell": {"a": 4.485, "c": 10.929}, "sites": [["Sr", "2c", 0.25, 0.25, 0.2499], ["Ag", "2a", 0.75, 0.25, 0], ["Ag", "2c", 0.25, 0.25, 0.6322], ["Al", "2b", 0.75, 0.25, 0.5], ["Al", "2c", 0.25, 0.25, 0.8753]], "relaxed_in": "r²SCAN", "starting_structure": "a calculated one from the Alexandria database"}, "values": {"sites": {"Sr": {"Vzz_1e21_V_per_m2": 1.49, "asymmetry": 0.0, "isotope": "87Sr", "quadrupole_coupling_size_MHz": 11.0, "highest_NQR_line_MHz": 1.83}, "Ag1": {"Vzz_1e21_V_per_m2": 1.8, "asymmetry": 0.0}, "Ag2": {"Vzz_1e21_V_per_m2": 0.13, "asymmetry": 0.0}, "Al1": {"Vzz_1e21_V_per_m2": -0.92, "asymmetry": 0.0, "Vzz_axis": "along c", "isotope": "27Al", "quadrupole_coupling_size_MHz": 3.25, "highest_NQR_line_MHz": 0.976}, "Al2": {"Vzz_1e21_V_per_m2": 0.13, "asymmetry": 0.0, "Vzz_axis": "along c (towards a neighbouring Ag)", "isotope": "27Al", "quadrupole_coupling_size_MHz": 0.459, "highest_NQR_line_MHz": 0.138}}}, "ground_state": {"method": "r²SCAN", "program": "dft", "energy_above_hull_meV_per_atom": 46, "magnetic_order": "none"}, "notes_on_the_results": {"notes": ["By Löwdin's projections, Al1's p orbital along the axis of Vzz holds 0.88 electrons, and the two across it 0.74 each on average; Al2's p orbital along the axis of Vzz holds 0.81 electrons, and the two across it 0.84 each on average. These counts move charge from anions to cations, so they compare only between sites with like neighbours, and to about 0.03 electron. In our tests an imbalance of under 0.2 electron followed the gradient poorly.", "At Sr, Ag1 and Ag2, a coarser mesh of k-points may change the gradient by up to a quarter, or by 0.04 × 10²¹ V/m² where it is small."]}, "run_times": {"this_property": ["r²SCAN single point with electric field gradients (10 atoms, 1,800 k-points): 14 s on 16 vCPUs (AMD EPYC).", "r²SCAN single point with electric field gradients (10 atoms, 784 k-points): 26 s on 4 vCPUs (AMD EPYC).", "r²SCAN single point (10 atoms, 384 k-points): 19 s on 4 vCPUs (AMD EPYC).", "Together these used 6.7 vCPU-minutes."]}}